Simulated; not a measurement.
{"formula": "Y4HfPd15", "space_group": "P4/mmm", "property": "optical response and colour of a metal", "method": {"name": "r²SCAN", "program": "dft", "known_error": "In our tests on 21 metals, its reflectance near 633 nm missed the measured one by 4 percentage points in the median, but by 19 to 28 in copper, TiN and AuAl₂, and in an earlier test by 38 in VN."}, "notes": ["The spectrum is that of independent particles, without local fields or spin–orbit coupling. The free electrons' damping isn't calculated, but taken as 0.1 eV. The transitions between bands are smeared by 0.1 eV, and their lifetimes, which would smooth peaks and dips, are left out.", "A reflectance is a flat surface's at normal incidence, and the colour is that of its mirror reflection in daylight. They and ε are means over polarisations. The film is free-standing and has that mean ε, and the sunlight is AM1.5G. The sphere is far smaller than the wavelength, and a value for a range is a mean over photon energy.", "The lowest plasmon is taken as the first energy at which ε₁ rises through zero with an ε₂ under 2, or under 5 if that zero is sharp. The strongest peak of energy loss can lie far higher. Over 8 eV ε₁ often grazes zero, so the plasmon can be many eV wide, and another zero could have counted. Its energy hasn't been tested against measurement."], "structure": {"cell": {"a": 4.07, "c": 20.369}, "sites": [["Y", "2g", 0, 0, 0.1977], ["Y", "2g", 0, 0, 0.3989], ["Hf", "1a", 0, 0, 0], ["Pd", "1c", 0.5, 0.5, 0], ["Pd", "2e", 0, 0.5, 0.5], ["Pd", "2h", 0.5, 0.5, 0.1956], ["Pd", "2h", 0.5, 0.5, 0.3987], ["Pd", "4i", 0, 0.5, 0.0935], ["Pd", "4i", 0, 0.5, 0.2974]], "relaxed_in": "r²SCAN", "starting_structure": "a guess, made by putting other elements into another crystal's structure, and relaxing or resizing it with learned potentials"}, "values": {"unscreened_plasma_energy_of_free_electrons_eV": 3.97, "least_unscreened_plasma_energy_over_polarisations_eV": 3.87, "polarisation_of_plasmon_and_onset": "none, as they are those of the mean ε", "lowest_plasmon_eV": 9.53, "interband_onset_eV": null, "reflectance_percent": {"450 nm": 61, "550 nm": 53, "633 nm": 49, "650 nm": 49}, "permittivity_at_633_nm": {"ε1": 22, "ε2": 19}, "interband_ε2": {"0.5 eV": 16, "0.75 eV": 5.0, "1 eV": 6.7, "1.25 eV": 6.9, "1.5 eV": 6.1, "2 eV": 19, "3 eV": 22, "5 eV": 10}, "colour_CIELAB": {"L*": 78, "a*": 0, "b*": -7, "C*": 7}, "sunlight_absorbed_by_an_opaque_piece_percent": 50, "daylight_through_a_10_nm_film_percent": 16, "width_of_hyperbolic_range_eV": 0.0, "absorption_of_a_small_sphere_in_water_um2_per_um3": {"400 to 700 nm": 7.4, "700 to 1350 nm": 4.7}, "mean_interband_ε2_from_800_to_2500_nm": 6.9}, "ground_state": {"method": "r²SCAN", "program": "dft", "energy_above_hull_meV_per_atom": 0, "magnetic_order": "none"}, "notes_on_the_results": {"notes": ["The free electrons' plasma energy is 3.97 eV (4.0 across c and 3.9 along c). The mean ε₁ first rises through zero at 0.93 eV, but with an ε₂ of 6.9 that is too damped to count as a plasmon. The lowest zero that is sharp, or has little loss, is the plasmon at 9.53 eV.", "Up to 8 eV, the mean ε₂ of the transitions between bands has local peaks of 9.1 at 1.1 eV and 32 at 2.6 eV. It is already over 1 at 0.3 eV, the lowest energy that is looked at, so no onset is given. A clear window, in which it stays under 1 just above the plasmon, is looked for only where the plasmon lies under 5 eV.", "Between 0.5 and 5 eV, a small sphere of it in water absorbs with its most prominent peak at 0.88 eV, where its cross-section for each volume is 14 μm² per μm³ and ε is −3.6 + 6.2i for the polarisation that absorbs most. By 5 eV that cross-section has risen further, to 53. The sphere's plasmon needs ε₁ near −3.5 and a small ε₂.", "From 3.78 eV to 4.14 eV, ε₁ is negative for one polarisation and positive for another, and that is the widest of several such stretches. But to count as hyperbolic it has to be larger in size than ε₂ in both, and no such range is 0.05 eV wide. Within that stretch it comes nearest at 3.96 eV, where ε is −0.37 + 12i across c and 1.3 + 13i along c."]}, "run_times": {"this_property": ["r²SCAN single point with independent-particle optics (20 atoms, 256 k-points, 128-point k-mesh for the optics, 372 bands, k·p interpolation between the k-points): 2.4 min on 16 vCPUs (Intel Xeon)."]}}